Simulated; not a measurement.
{"formula": "Zr2Pd3Al", "space_group": "P6_3/mmc", "property": "orbital make-up of the electronic states", "method": {"name": "r²SCAN, with Löwdin's projections of the states", "program": "our DFT code", "known_error": "In our tests on 61 crystals, our DFT code and VASP agreed within 0.05 eV on a centre and 1 point on a share nine times in ten, but another choice of orbitals often changes a share by 10 to 60% of itself, and typically moves a centre by 0.1 eV, or by 0.3 for an early metal's d and 0.7 for a metal's p."}, "notes": ["Our DFT code projects the states on free atoms' orbitals, made orthogonal by Löwdin's method, and our own script averages over energy, so counts and shares are approximate.", "A shell's centre is the mean energy of the middle 80% of its filled states, over all its element's atoms, and its marks are the means around their 10% and 90% points. Its count includes its share of the bonds, so a formally empty shell has one too.", "Energies are from the Fermi level, and states are counted down to −12 eV, or −17 for Zr 4d and Al 3p. A shell may have gaps between its marks, so its centre is a mean and needn't be a level. Weight in a distant band can pull a mark far out, and the centre too.", "Densities of states are of both spins, and are converged to about 5%, except beside narrow peaks and in dips. Those at the Fermi level are averaged over about 0.1 eV, so beside a steep edge they take in its tail.", "The rest of the states lies in shells that aren't named, such as most elements' outer s, or in no orbital, as between the atoms. Most metals' empty p shells aren't projected on, so their neighbours' counts and shares take in part of that weight.", "The remaining notes are on the crystal's structure and ground state.", "r²SCAN can give a metal moments that are too large, or that the real one lacks, and can choose the wrong order."], "values": {"filled_shells": {"Zr 4d": {"electrons_per_atom": 2.9, "centre_eV": -2.08, "lower_mark_eV": -5.0, "upper_mark_eV": -0.2}, "Pd 4d": {"electrons_per_atom": 9.2, "centre_eV": -3.78, "lower_mark_eV": -5.3, "upper_mark_eV": -2.1}, "Al 3p": {"electrons_per_atom": 2.4, "centre_eV": -3.11, "lower_mark_eV": -5.6, "upper_mark_eV": -0.4}}, "states_at_the_fermi_level_per_eV_per_atom": 0.62, "mean_states_per_eV_per_atom_in_ranges_from_the_fermi_level": {"−1.5 to 0 eV": 0.61, "−0.3 to 0 eV": 0.78, "0 to 0.3 eV": 0.7, "0 to 1.5 eV": 0.79}, "shares_at_the_fermi_level_percent": {"Zr 4d": 58, "Pd 4d": 19, "Al 3p": 10, "the rest": 13}, "states_at_the_fermi_level_per_eV_per_atom_of_its_element": {"Zr 4d": 1.09, "Pd 4d": 0.24, "Al 3p": 0.37}}, "structure": {"cell": {"a": 5.4, "c": 8.114}, "sites": [["Zr", "4f", "1/3", "2/3", 0.0587], ["Pd", "6h", 0.8308, 0.6616, 0.25], ["Al", "2a", 0, 0, 0]], "relaxed_in": "r²SCAN", "starting_structure": "a calculated one from the Open Quantum Materials Database"}, "ground_state": {"method": "r²SCAN", "program": "our DFT code", "energy_above_hull_meV_per_atom": 79, "magnetic_order": "ferromagnetic"}, "notes_on_the_results": {"notes": ["Within 1.5 eV of the Fermi level the density of states, per eV and atom and averaged over about 0.1 eV, is highest (1.15) at +0.85 eV. It stays above half of that from −0.68 to +1.28 eV. Within 1.5 eV of the Fermi level it is lowest (0.22) at the upper end of that range."]}, "run_times": {"this_property": ["Our DFT code, r²SCAN single point with density of states (12 atoms, 320 k-points, 1,568-point k-mesh for the density of states, spin-polarised): 53 s on 16 vCPUs (Intel Xeon)."]}}